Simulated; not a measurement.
{"material": "amorphous SiO₂/largely crystalline HfO₂ with an oxide layer of 50% Al and 50% B", "family": "dipole layers between amorphous silica and largely crystalline hafnia", "design": {"dopant": "Al", "codopant": "B", "share": 50}, "added_cations_1e14_per_cm2": {"Al": 3.63, "B": 3.63}, "method": "Learned potentials made this structure. NEP89 quenched the two films, and PET-MAD relaxed them, and then, with every mass set to 25 u, melted the middle of the stack at 5000 K, held it at 3200 K for 4.5 ps, cooled it to 1400 K in 9 ps and then to 100 K, and relaxed it. r²SCAN at 500 eV (PAW, Γ point, dipole correction) then relaxed it for up to 12 steps, towards 0.12 eV/Å. Atoms tagged 0 stayed where the potentials put them, and those tagged 2 moved as one body. The undoped stacks' and crystalline oxides' values were calculated beforehand in the DFT code, with the same PAW files. A threshold shift is the vacuum step of a blank, which is the same stack with a layer of HfO₂, less this stack's.", "check_against_measurements": "This method missed its check: for six elements, differences between mean shifts were 0.32 V off, where 0.25 was allowed and predicting no change gives 0.44. That supports a large change's direction, and not its size. The other quantities are unchecked. Measured with Al alone, in other stacks: +40 mV for each 10¹⁴/cm² (Suarez-Segovia et al., IEEE Electron Device Letters), and +0.12 V for 0.56 nm of its oxide (Zheng et al., IEEE Transactions on Electron Devices, 2022). No measured shift was compared for B.", "limits": "There is no silicon channel, gate metal or fixed charge, and the layer was put at the interface by hand. The potentials have no explicit long-range electrostatics. PET-MAD's energies favour large dipoles more than r²SCAN's do, so it probably exaggerates differences between layers. The slab's free faces can set its gap. The melt's height is fixed by an assumed volume for each oxide, which the added thickness mostly repeats.", "note": "This is one small glass. Its step scatters from glass to glass by 0.6 to 1.2 V, depending on the layer, so only the mean of many is a prediction. A state's shares are as the DFT code divides it among the atoms, and another division would give other shares.", "zero_of_the_shifts": "The blank only adds HfO₂ to HfO₂, which should shift nothing, yet its vacuum step lies 0.26 ± 0.05 V from that of the stack with no layer, for an unknown cause. So the zero of these shifts is unsure by about that much, and those from the blank were mostly more negative than the measured ones.", "threshold_shift_of_all_cells_V": {"mean": 0.003, "standard_error": 0.094, "cells": 128, "mean_from_the_stack_with_no_layer": 0.268}, "r2SCAN": {"vacuum_step_hafnia_less_silica_eV": 0.937, "slab_gap_eV": 2.393, "highest_filled_state_shares": {"O": 0.95, "Si": 0.0, "Hf": 0.05, "B": 0.0, "Al": 0.0}, "lowest_empty_state_shares": {"O": 0.53, "Si": 0.44, "Hf": 0.02, "B": 0.01, "Al": 0.0}, "threshold_shift_V": -1.991, "largest_force_left_eV_per_angstrom": 0.694, "dopants": {"Al": {"effective_coordination_number": 4.02, "oxygen_bond_angstrom": 1.772, "share_of_its_oxygens_on_Si": 0.13, "share_of_its_oxygens_on_Hf": 0.67}, "B": {"effective_coordination_number": 2.81, "oxygen_bond_angstrom": 1.352, "share_of_its_oxygens_on_Si": 0.36, "share_of_its_oxygens_on_Hf": 0.36}}, "Si_O_Si_bridges": 43, "oxygens_on_one_Si": 9, "O_O_bonds": 0}, "structure_from_the_learned_potentials": {"cell_angstrom": [10.5, 10.5, 29.0], "elements": "O Si O O O Si Si Si Si O O Si O O Si O O Si O O O Si O O O O O Si Si Si O O O O O Si O Si O Si O O O Si Si O O O Si Si O O Si O Si O O O O O O Si O O Si O O O O O O Si Hf O O Hf O Hf O Hf O O Hf O Hf O O O O O Hf Hf Hf O O Hf O O O Hf O Hf O Hf O O O O Hf Hf Hf Hf O Hf O O O Hf O O O O O Hf O Hf O O O O Hf O O O O Hf O O O O O Hf O O O O B B O O B B O Al Al O Al O O O O O O Al", "tags": "00010110100001111010110111100011010001011100000110011110100001100101011122221121112222111111222122112222111122111222211221212211111221112122221111111111111111111111", "positions_angstrom": [[9.705, 2.914, 5.507], [5.353, 4.503, 6.918], [2.316, 9.972, 6.032], [6.046, 3.656, 10.858], [0.91, 6.389, 7.848], [8.982, 9.542, 11.044], [5.254, 10.24, 11.892], [0.956, 6.766, 6.249], [4.044, 6.112, 13.753], [6.154, 0.969, 8.114], [7.594, 1.298, 5.945], [10.492, 2.656, 8.658], [0.578, 3.699, 7.562], [7.364, 7.659, 14.607], [4.962, 2.497, 11.273], [1.6, 7.117, 10.407], [1.778, 10.085, 10.645], [9.18, 1.547, 6.284], [5.409, 10.003, 10.26], [6.654, 5.392, 6.539], [0.618, 5.114, 11.875], [2.131, 10.367, 12.232], [1.204, 1.643, 9.036], [1.795, 1.432, 12.525], [5.802, 9.559, 15.482], [5.743, 1.3, 12.06], [9.128, 6.046, 10.466], [7.882, 5.614, 7.544], [3.874, 9.891, 6.569], [2.011, 6.292, 9.034], [8.986, 9.684, 12.574], [6.498, 6.208, 10.268], [5.508, 2.968, 6.401], [3.192, 6.054, 12.339], [10.183, 0.298, 5.934], [0.75, 9.684, 6.498], [4.953, 0.424, 5.866], [7.897, 6.926, 9.836], [9.308, 1.839, 7.882], [2.002, 5.776, 11.313], [9.797, 0.004, 10.108], [3.788, 3.056, 12.203], [0.666, 5.363, 5.425], [6.073, 1.426, 6.548], [3.725, 6.947, 6.731], [9.153, 5.271, 6.7], [5.13, 4.514, 8.539], [2.336, 4.931, 9.91], [9.805, 4.684, 11.043], [10.303, 4.247, 6.241], [4.221, 5.457, 6.274], [10.006, 3.492, 9.98], [0.861, 0.102, 9.455], [1.25, 9.443, 13.208], [6.279, 4.689, 9.657], [3.804, 10.355, 8.133], [8.073, 3.335, 14.502], [2.442, 7.147, 5.795], [4.506, 8.368, 6.494], [0.769, 9.697, 8.131], [0.193, 8.203, 6.032], [6.0, 8.532, 14.284], [6.165, 9.269, 12.797], [7.91, 7.113, 8.195], [4.909, 0.551, 9.083], [4.686, 7.553, 14.06], [7.689, 4.542, 8.765], [4.364, 1.855, 9.885], [3.37, 6.848, 8.327], [3.712, 10.058, 12.335], [8.076, 8.441, 10.398], [2.773, 2.458, 13.362], [0.933, 6.52, 23.136], [0.924, 2.518, 21.568], [0.933, 5.043, 21.752], [4.431, 1.266, 23.148], [9.258, 1.214, 18.802], [2.749, 10.173, 18.174], [2.682, 5.37, 23.568], [9.805, 10.13, 17.801], [5.402, 3.185, 15.337], [10.345, 7.065, 14.442], [6.18, 3.929, 22.042], [6.183, 0.118, 23.575], [0.929, 1.263, 23.148], [7.929, 10.297, 21.754], [9.3, 3.881, 19.893], [3.067, 3.798, 19.91], [2.678, 8.573, 19.817], [0.728, 5.078, 15.404], [6.024, 5.088, 18.289], [4.491, 2.232, 19.435], [7.931, 6.519, 23.139], [4.427, 7.767, 21.561], [0.931, 10.298, 21.747], [9.858, 4.724, 18.198], [2.68, 2.56, 23.522], [7.926, 2.519, 21.562], [0.923, 3.536, 18.413], [10.082, 8.974, 14.161], [6.183, 7.809, 23.516], [7.93, 1.268, 23.146], [4.432, 10.294, 21.759], [2.681, 3.928, 22.046], [7.342, 1.28, 16.519], [2.481, 3.255, 16.515], [7.784, 3.804, 17.761], [6.226, 6.409, 19.81], [6.18, 9.181, 22.044], [9.68, 9.184, 22.032], [6.16, 10.407, 17.288], [2.713, 4.572, 18.171], [9.756, 9.874, 15.77], [4.431, 6.514, 23.143], [2.674, 7.812, 23.513], [9.673, 2.564, 23.524], [7.926, 7.769, 21.553], [0.733, 7.613, 19.435], [9.651, 8.975, 19.803], [9.682, 5.374, 23.566], [4.43, 5.043, 21.753], [9.187, 5.881, 16.164], [9.681, 7.814, 23.503], [4.6, 7.74, 19.458], [4.427, 2.515, 21.563], [2.679, 9.18, 22.038], [6.178, 8.957, 19.952], [4.605, 3.564, 17.816], [1.252, 6.007, 18.336], [6.158, 3.705, 19.898], [7.802, 7.806, 19.347], [9.682, 0.12, 23.564], [6.181, 5.368, 23.567], [6.233, 1.187, 19.102], [4.483, 9.075, 17.94], [7.883, 2.408, 19.472], [2.676, 0.117, 23.567], [4.168, 6.098, 18.281], [7.93, 5.046, 21.751], [0.933, 7.768, 21.55], [6.178, 2.56, 23.517], [9.679, 3.931, 22.047], [9.438, 6.509, 19.158], [3.047, 0.868, 19.629], [2.926, 5.706, 14.88], [7.142, 6.799, 17.631], [8.447, 3.678, 13.375], [1.896, 4.8, 14.73], [4.237, 1.024, 17.247], [6.295, 5.27, 15.927], [5.634, 4.45, 15.027], [10.268, 6.036, 15.321], [8.773, 4.058, 12.202], [4.029, 2.385, 16.105], [7.53, 6.555, 15.963], [9.864, 2.975, 16.485], [0.939, 2.459, 17.025], [3.392, 1.676, 14.583], [7.872, 9.314, 17.863], [1.912, 3.755, 13.854], [1.17, 0.775, 17.318], [0.977, 8.905, 17.945], [5.225, 5.006, 13.804], [8.148, 2.767, 16.284]]}, "structure_after_r2SCAN": {"cell_angstrom": [10.5, 10.5, 29.0], "elements": "O Si O O O Si Si Si Si O O Si O O Si O O Si O O O Si O O O O O Si Si Si O O O O O Si O Si O Si O O O Si Si O O O Si Si O O Si O Si O O O O O O Si O O Si O O O O O O Si Hf O O Hf O Hf O Hf O O Hf O Hf O O O O O Hf Hf Hf O O Hf O O O Hf O Hf O Hf O O O O Hf Hf Hf Hf O Hf O O O Hf O O O O O Hf O Hf O O O O Hf O O O O Hf O O O O O Hf O O O O B B O O B B O Al Al O Al O O O O O O Al", "tags": "00010110100001111010110111100011010001011100000110011110100001100101011122221121112222111111222122112222111122111222211221212211111221112122221111111111111111111111", "positions_angstrom": [[9.705, 2.914, 5.507], [5.353, 4.503, 6.918], [2.316, 9.972, 6.032], [6.055, 3.622, 10.831], [0.91, 6.389, 7.848], [8.927, 9.616, 11.005], [5.231, 10.21, 11.851], [0.956, 6.766, 6.249], [4.096, 6.088, 13.708], [6.154, 0.969, 8.114], [7.594, 1.298, 5.945], [10.492, 2.656, 8.658], [0.578, 3.699, 7.562], [7.467, 7.649, 14.397], [4.96, 2.478, 11.253], [1.591, 7.117, 10.393], [1.772, 10.031, 10.596], [9.18, 1.547, 6.284], [5.4, 9.983, 10.218], [6.654, 5.392, 6.539], [0.608, 5.114, 11.836], [2.111, 10.318, 12.189], [1.204, 1.643, 9.036], [1.781, 1.392, 12.42], [5.913, 9.549, 15.342], [5.729, 1.266, 12.018], [9.164, 6.092, 10.403], [7.882, 5.614, 7.544], [3.874, 9.891, 6.569], [2.011, 6.292, 9.034], [8.94, 9.778, 12.53], [6.514, 6.204, 10.269], [5.508, 2.968, 6.401], [3.157, 6.097, 12.35], [10.183, 0.298, 5.934], [0.75, 9.684, 6.498], [4.953, 0.424, 5.866], [7.898, 6.95, 9.834], [9.308, 1.839, 7.882], [1.996, 5.783, 11.317], [9.775, 0.038, 10.06], [3.769, 3.048, 12.133], [0.666, 5.363, 5.425], [6.073, 1.426, 6.548], [3.725, 6.947, 6.731], [9.153, 5.271, 6.7], [5.13, 4.514, 8.539], [2.348, 4.938, 9.904], [9.805, 4.722, 10.994], [10.303, 4.247, 6.241], [4.221, 5.457, 6.274], [10.003, 3.511, 9.948], [0.849, 0.105, 9.452], [1.197, 9.388, 13.115], [6.284, 4.686, 9.663], [3.804, 10.355, 8.133], [7.955, 3.32, 14.315], [2.442, 7.147, 5.795], [4.506, 8.368, 6.494], [0.769, 9.697, 8.131], [0.193, 8.203, 6.032], [6.051, 8.5, 14.175], [6.166, 9.207, 12.675], [7.91, 7.113, 8.195], [4.909, 0.551, 9.083], [4.71, 7.543, 14.043], [7.689, 4.542, 8.765], [4.354, 1.855, 9.855], [3.37, 6.848, 8.327], [3.694, 10.014, 12.285], [8.072, 8.468, 10.368], [2.744, 2.418, 13.277], [0.99, 6.57, 22.876], [0.982, 2.568, 21.308], [0.99, 5.093, 21.492], [4.488, 1.316, 22.889], [9.268, 1.312, 18.462], [2.799, 10.23, 17.936], [2.74, 5.42, 23.308], [9.884, 10.172, 17.614], [5.319, 3.245, 14.941], [10.45, 6.932, 14.196], [6.238, 3.98, 21.782], [6.24, 0.168, 23.315], [0.986, 1.313, 22.888], [7.986, 10.347, 21.494], [9.376, 3.93, 19.649], [3.104, 3.848, 19.608], [2.742, 8.633, 19.575], [0.889, 5.092, 15.406], [6.063, 5.128, 18.026], [4.51, 2.265, 19.184], [7.988, 6.569, 22.879], [4.485, 7.817, 21.301], [0.988, 10.348, 21.487], [9.904, 4.833, 18.003], [2.737, 2.61, 23.263], [7.983, 2.57, 21.303], [0.949, 3.591, 18.017], [10.02, 8.841, 14.021], [6.241, 7.859, 23.256], [7.987, 1.318, 22.887], [4.489, 10.344, 21.5], [2.738, 3.978, 21.787], [7.252, 1.346, 16.315], [2.49, 3.412, 16.101], [7.926, 3.829, 17.499], [6.28, 6.457, 19.534], [6.238, 9.231, 21.784], [9.737, 9.234, 21.773], [6.22, 10.42, 17.184], [2.754, 4.652, 17.893], [9.786, 9.761, 15.601], [4.489, 6.564, 22.884], [2.732, 7.862, 23.254], [9.73, 2.614, 23.265], [7.984, 7.819, 21.294], [0.814, 7.696, 19.214], [9.715, 9.055, 19.542], [9.739, 5.424, 23.306], [4.487, 5.093, 21.493], [9.281, 5.843, 15.944], [9.738, 7.865, 23.244], [4.647, 7.781, 19.212], [4.485, 2.566, 21.303], [2.737, 9.23, 21.779], [6.228, 9.009, 19.659], [4.623, 3.586, 17.49], [1.338, 6.059, 18.203], [6.204, 3.766, 19.601], [7.859, 7.842, 19.105], [9.739, 0.17, 23.304], [6.238, 5.418, 23.307], [6.278, 1.231, 18.924], [4.522, 9.115, 17.691], [7.927, 2.482, 19.241], [2.734, 0.168, 23.307], [4.229, 6.135, 18.029], [7.988, 5.097, 21.491], [0.99, 7.819, 21.29], [6.235, 2.61, 23.258], [9.736, 3.982, 21.788], [9.518, 6.584, 18.946], [3.083, 0.9, 19.417], [3.18, 5.476, 14.904], [7.248, 6.798, 17.375], [8.361, 3.69, 13.22], [2.097, 4.532, 14.894], [4.263, 1.1, 17.077], [6.375, 5.225, 15.686], [5.707, 4.479, 14.725], [10.41, 5.962, 15.144], [8.71, 4.124, 12.075], [4.11, 2.44, 15.906], [7.623, 6.498, 15.725], [9.927, 2.781, 15.966], [0.953, 2.483, 16.669], [3.384, 1.604, 14.471], [7.945, 9.358, 17.643], [1.907, 3.719, 13.751], [1.246, 0.832, 17.065], [1.059, 8.953, 17.7], [5.402, 5.125, 13.509], [8.226, 2.715, 16.071]]}, "run_times": ["melt and quench of 2 cells with the learned potential PET-MAD, 64 runs (164 atoms): 2,103 to 6,297 s each on 4 vCPUs (AMD EPYC, Intel Xeon).", "r²SCAN relaxation, 128 runs (164 atoms): 118 to 925 s each on 16 vCPUs (AMD EPYC, Intel Xeon).", "HSE06 single point, 4 runs (164 atoms): 369 to 558 s each on 16 vCPUs (AMD EPYC)."]}